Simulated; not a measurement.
{"formula": "K2MgRuH6", "space_group": "P-3m1", "property": "lattice thermal conductivity", "of": {"temperature_K": 600}, "method": {"name": "the phonons' Boltzmann equation with three-phonon, four-phonon and isotope scattering, and wave-like tunnelling between branches, on forces from r²SCAN", "program": "The DFT code, phono3py 4.13 and FourPhonon 1.3, with our own scripts for the force constants", "known_error": "In our tests near 300 K, some in PBEsol, crystals that were too anharmonic for this method or had imaginary modes came out at 0.3 to 4 times the measured value."}, "notes": ["The crystal is taken as perfectly ordered, and any mixing of its elements on one kind of site, as in a solid solution, would usually lower the conductivity, and greatly if their masses differ widely.", "Wavevectors q are in the reciprocal axes of the conventional cell.", "The remaining notes are on the crystal's structure and ground state.", "The gap in r²SCAN is typically 20 to 30% too narrow, by our tests."], "caution": "Some of these results are doubtful; see the notes after them.", "values": {"conductivity_W_per_m_K": null}, "structure": {"cell": {"a": 5.884, "c": 4.953}, "sites": [["K", "2d", "1/3", "2/3", 0.3151], ["Mg", "1a", 0, 0, 0], ["Ru", "1b", 0, 0, 0.5], ["H", "6i", 0.1385, 0.8615, 0.7014]], "relaxed_in": "r²SCAN", "starting_structure": "a calculated one from the Alexandria database"}, "ground_state": {"method": "r²SCAN", "program": "dft", "energy_above_hull_meV_per_atom": 0, "magnetic_order": "none"}, "notes_on_the_results": {"notes": ["The conductivity isn't settled, since the calculation gives its phonons a mean width of 20.9% of their frequencies, counting none as over 100%, which is too wide for the method, whose limit is 8%. That width may be the method's error, since the crystal has stiff bonds, with phonons up to 1719 cm⁻¹, and where such bonds swing, as in a molecular ion, this method can overstate four-phonon scattering. Without four-phonon scattering, whose calculated rates are unsure once they are so high, the mean width would be 3.5%. The fitted force constants give no imaginary phonon.", "The solution itself came to 3.15 W/(m K), as a mean over directions. That and the figures below may be far off, and count as no values. In our tests, crystals that were too anharmonic mostly came out at 0.4 to 0.9 times their measured conductivities, but CuI at 4 times. The force constants were fitted to the forces in 96 randomly displaced supercells, with Born charges found by perturbation theory with r²SCAN.", "By direction, the solution came to 1.64 W/(m K) in the plane of a and b, and 6.18 along c.", "The heat capacity is 2.14 MJ/(m³ K). In displacements as large as classical thermal motion's, the cubic forces are 28% of the harmonic ones. The strongest bonds set that figure, which says little of a loosely held atom. Over all the modes, most of which carry little heat, the phonons' widths are on average 20.9% of their frequencies, and would be 3.5% without four-phonon scattering. Four-phonon collisions make 20% of the scattering of those that carry the heat.", "Half of the heat is carried by phonons below 67 cm⁻¹, and nine tenths below 211, in a spectrum that reaches 1719 and whose widest gap runs from 969 to 1387. Half is carried by free paths of over 11 nm, in modes that hold 2.0% of the heat capacity. Half is carried by phonons that are faster than 4.6 km/s, and half by those that live longer than 2.7 ps. These medians follow whichever modes still carry the heat, so more scattering can raise them. Those figures are of the mean over directions. In the worst one, half of the heat is carried by modes that hold 0.84% of the heat capacity, and the carriers' velocities have a median component that way of 1.7 km/s, and their lifetimes a median of 3.9 ps. In the best, those are 1.1%, 4.8 km/s and 2.0 ps.", "By frequency, 31% of the heat is carried below 50 cm⁻¹, and from there, in steps of 25 cm⁻¹, the shares are 25, 7, 4, 8, 11, 4 and 6%, with 4% above 225. By branch, counted from the lowest at each wavevector, the first 6 carry 16, 27, 16, 3, 3 and 1%, and the other 24 together 34%.", "These are the 8 modes with the largest shares of the heat on this mesh of 891 wavevectors, each with its number of equivalent wavevectors, its frequency, speed and lifetime, and their joint share: branch 3 at q = (0, 1/9, 1/11), ×6, 44 cm⁻¹, 5.6 km/s, 9.8 ps, 3.3%; branch 3 at q = (1/9, 0, 1/11), ×6, 44 cm⁻¹, 5.6 km/s, 9.2 ps, 3.1%; branch 2 at q = (1/9, 1/9, 1/11), ×12, 47 cm⁻¹, 4.6 km/s, 8.0 ps, 2.9%; branch 2 at q = (1/9, 2/9, 1/11), ×12, 53 cm⁻¹, 4.7 km/s, 6.9 ps, 2.4%; branch 2 at q = (2/9, 1/9, 1/11), ×12, 53 cm⁻¹, 4.7 km/s, 6.6 ps, 2.3%; branch 3 at q = (0, 0, 1/11), ×2, 42 cm⁻¹, 6.1 km/s, 16 ps, 2.2%; branch 3 at q = (1/9, 0, 0), ×6, 30 cm⁻¹, 4.0 km/s, 9.4 ps, 1.9%; branch 2 at q = (2/9, 0, 1/11), ×6, 48 cm⁻¹, 4.9 km/s, 8.4 ps, 1.6%. The modes nearest Γ also stand for the longer waves that the mesh misses, so their shares, and those of the lowest frequencies, depend on the mesh. The four-phonon rates are sampled at random, so the lifetime and share of a mode that is scattered mostly that way can be far off.", "It would be 36% higher without four-phonon scattering, 6% higher with one isotope of each element, and 2% lower by relaxation times, which treat every collision as resisting the flow. Tunnelling between modes gives 13% of it, or 0.39 W/(m K), which is left out of the shares of the heat above. Our own correction for the longest sound waves, which phono3py's mesh samples poorly, gives 6% of the conductivity. In grains of 100 nm, whose walls scatter every phonon, it is 2.73 W/(m K), or 87% as much. That includes 0.40 W/(m K) of tunnelling, which was calculated again with the walls' scattering added to the modes' widths. Of the heat in those grains, tunnelling aside, half is carried below 73 cm⁻¹ and nine tenths below 212, and the lowest three branches carry 54%. With tunnelling, the conductivity within such a grain is 1.46 W/(m K) along a, 1.46 along b and 5.25 along c. Tunnelling isn't calculated again for the mean values without four-phonon scattering and with one isotope of each element, but is held at 0.39 W/(m K).", "By the fitted force constants, the lowest optical mode at Γ is 92 cm⁻¹, moving the atoms mostly along c, with 100% of its kinetic energy on K; and the lowest mode of the waves that double the cell, at M, is 40 cm⁻¹, moving the atoms mostly along c, with 67% of its kinetic energy on Ru, 15% on Mg and 14% on K. Under 40 cm⁻¹ the fit can be off by tens of cm⁻¹, and can hide a weak instability. A mode can be low because its atoms are heavy, so these shares needn't show which atom is held most loosely.", "At 600 K its phonons are strongly damped. Heat then also shifts their frequencies, which is left out, and can change the value by a third or more. The widths and the four-phonon share may be too high, and the conductivity too low, since the crystal has stiff bonds, with phonons up to 1719 cm⁻¹, and where such bonds swing, as in a molecular ion, this method can overstate four-phonon scattering. Hydrogen's zero-point motion is large, and its effect on the force constants is left out. In our test, r²SCAN gave LiH 1.5 times its measured conductivity, and NaH 3 times a pressed pellet's.", "A separate calculation of its harmonic spectrum, by frozen waves, found no imaginary mode at its own wavevectors."]}, "run_times": {"this_property": ["Drawing of randomly displaced supercells: 1 s on 4 vCPUs (Intel Xeon).", "r²SCAN single point, 84 runs: from 4 s (40 atoms, 12 k-points) to 24 s (50 atoms, 12 k-points) on 16 vCPUs, summing to 13 min.", "r²SCAN single point, 16 runs (30 atoms): from 6 s (12 k-points) to 9 s (18 k-points) on 4 vCPUs (AMD EPYC), summing to 2.1 min.", "r²SCAN DFPT permittivity and Born charges with their ground state (10 atoms, 150 k-points, further k-points of its own for the field's response): 11 s on 16 vCPUs (Intel Xeon).", "phono3py and FourPhonon, phonon Boltzmann transport with three-phonon scattering and randomly sampled four-phonon processes, after a fit of force constants to given forces (10 atoms, 891 three-phonon q-points): 3.6 min on 16 vCPUs (Intel Xeon).", "Together these used 4.6 vCPU-hours."]}}